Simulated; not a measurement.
{"formula": "CrMnAlC", "space_group": "P-3m1", "property": "magnetocrystalline anisotropy and orbital moments", "method": {"name": "r²SCAN with spin–orbit coupling, in the projected form, by second variation, summed by tetrahedra", "program": "dft", "known_error": "On 20 ferromagnetic metals in our tests, given their measured structures and orders, it had the measured easy direction for 16 and the anisotropy constant within a factor of two for 10, but another order can reverse its sign. r²SCAN has no unique form for spins that can tilt. On 60 random magnets with small cells, in the DFT code but with smearing, older PAW data and coarser k-meshes, the spin–orbit part in its multicollinear form, which we trust less, differed from the projected form's by a median of 21%, and had the other sign for 6. In the projected form, second variation came within 10% of self-consistent runs for 56 of the 58 of those that had both."}, "notes": ["The anisotropy is for 0 K, and includes the dipolar energy. We haven't tested the orbital moments against measurements.", "An element's sites are numbered as they come in the structure.", "The remaining notes are on the crystal's structure and ground state.", "r²SCAN puts the magnetic metals Cr, Fe and Co too low in energy beside many of their compounds, so one that has been made can seem unstable, most of all where that element is among its competing phases.", "r²SCAN can give a metal moments that are too large, or that the real one lacks, and can choose the wrong order."], "caution": "Some of these results are doubtful; see the notes after them.", "structure": {"cell": {"a": 2.84, "c": 12.664}, "sites": [["Cr", "2d", "1/3", "2/3", 0.0844], ["Mn", "2d", "1/3", "2/3", 0.4134], ["Al", "2d", "1/3", "2/3", 0.7539], ["C", "1a", 0, 0, 0], ["C", "1b", 0, 0, 0.5]], "relaxed_in": "r²SCAN", "starting_structure": "a calculated one, made by putting other elements into a structure from the Materials Project or the Crystallography Open Database and relaxing it with the learned potential PET-OMat"}, "values": {"anisotropy_constant_MJ_per_m3": 0.012, "anisotropy_energy_meV_per_magnetic_atom": 0.0022, "easy_axis": "c", "direction_is_clear_of_the_k_point_error": false, "spin_magnetisation_T": 0.69, "orbital_moments_μB": {"spins along c": {"Cr": 0.003, "Mn": 0.017}, "spins along a": {"Cr": 0.001, "Mn": 0.02}}}, "ground_state": {"method": "r²SCAN", "program": "dft", "energy_above_hull_meV_per_atom": 16, "magnetic_order": "ferromagnetic", "kind_of_order_is_decided_in_this_method": false}, "notes_on_the_results": {"notes": ["Spin–orbit coupling is added to the collinear state by second variation. In r²SCAN the spin moments within atomic spheres are Cr 0.71 and −0.09; Mn 2.33 and 2.28; Al −0.06; C1 −0.04; C2 −0.25 μB. The magnetic atoms are taken to be those of Cr and Mn.", "The easy axis comes out as c. Spins at right angles to it, along a, cost 0.0022 meV per magnetic atom more, so K = 0.0122 MJ/m³, to within about 0.0158 from the k-points and how they are summed. K is too near its error, so which direction is easier isn't settled.", "In meV per magnetic atom, the energy along a less that along c is made of +0.046 from spin–orbit coupling in second variation with smearing, +0.001 from removing the smearing and −0.044 from the dipolar fields between the atoms (without a sample's shape). Half the change in each element's spin–orbit energy is Cr −0.009, Mn +0.055, Al +0.000, C +0.000. That splits what two elements cause together equally between them, and would add up to the first part if second order were exact.", "Orbital moments are means over a site's atoms, projected on orthogonalised (Löwdin) atomic orbitals, in second variation, and positive where parallel to the atom's spin.", "The anisotropy field 2|K|/M would be 0.044 T and the hardness 0.18, but no field, magnetic hardness or energy product is given as a value, since K's sign isn't settled.", "The dipolar part is summed over the spin density of the run without spin–orbit coupling. It leaves out each atom's field on itself, taking an atom to be all the points that lie nearest to it. With touching spheres as the atoms, it would be −0.041 meV per magnetic atom, in place of −0.044.", "In its projected form, r²SCAN sees the spin density only along the direction that is being tested, so a tilt of the spins away from that direction has no exchange field.", "The finest k-mesh has 3,528 points. The directions' energies are summed on it by tetrahedra, which have no smearing but converge more slowly with the k-mesh. The density, the spin and orbital moments and the elements' shares have a Gaussian smearing of 0.1 eV. The PAW data and the cutoff, of 528 eV, are the defaults of the DFT code.", "The remaining notes are on the crystal's structure and ground state.", "The magnetic order is undecided, since the lowest states are too close to rank with confidence."]}, "run_times": {"this_property": ["r²SCAN single point (8 atoms, 441 k-points, spin-polarised): 36 s on 4 vCPUs (Intel Xeon).", "NumPy and SciPy, dipolar sum over the spin density: 4 s on 4 vCPUs (Intel Xeon).", "r²SCAN single point with force-theorem magnetic anisotropy, continued from the converged state (8 atoms, 441 k-points, 3,528-point k-mesh for the non-self-consistent bands, spin-polarised): 2.6 min on 4 vCPUs (Intel Xeon).", "Together these used 13 vCPU-minutes."]}}